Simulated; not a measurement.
{"formula": "Ca2Al2O5", "space_group": "Ima2", "property": "Raman spectrum", "method": {"name": "harmonic modes at Γ, from force constants, Born charges and Raman tensors by perturbation theory in r²SCAN, with Placzek's formula for a powder's areas at 532 nm and 300 K, off resonance", "program": "The DFT code, with our own scripts for the modes, their symmetries and their areas", "known_error": "In our tests on 40 insulators, half of 110 measured Raman lines were met within 1.4%, and nine in ten within 7%; the line of largest area was the one that is measured strongest in 8 of 10 crystals (whose spectra we took from memory), and no efficiency was set against a measured one."}, "notes": ["Strongest means of largest area. Widths aren't calculated, and a narrow line may stand taller.", "Stability away from Γ wasn't calculated.", "The remaining notes are on the crystal's structure and ground state.", "The measured crystal that matches it was made under high pressure, and may be only metastable at normal pressure.", "The gap in r²SCAN is typically 20 to 30% too narrow, by our tests."], "caution": "Some of these results are doubtful; see the notes after them.", "structure": {"cell": {"a": 14.376, "b": 5.403, "c": 5.227}, "sites": [["Ca", "8c", 0.1073, 0.0245, 0], ["Al", "4a", 0, 0, 0.4937], ["Al", "4b", 0.25, 0.5745, 0.043], ["O", "4b", 0.25, 0.6364, 0.3795], ["O", "8c", 0.0103, 0.7477, 0.2448], ["O", "8c", 0.1412, 0.0561, 0.4794]], "relaxed_in": "r²SCAN", "starting_structure": "a measured one from the Crystallography Open Database"}, "values": {"lines_allowed_by_symmetry": 51, "strongest_line_cm-1": 769, "strongest_line_percent_of_area": 25, "strongest_line_efficiency_1e-9_per_cm_per_sr": 11, "total_efficiency_1e-9_per_cm_per_sr": 46, "lines": [{"frequency_cm-1": 161, "symmetry": "B1", "area_percent_of_strongest": "<1", "kinetic_energy_and_motion": "Ca 87%"}, {"frequency_cm-1": 161, "symmetry": "A1", "area_percent_of_strongest": 15, "kinetic_energy_and_motion": "O 42%, Ca 37%, Al 20%"}, {"frequency_cm-1": 198, "symmetry": "A1", "area_percent_of_strongest": 13, "kinetic_energy_and_motion": "O 51%, Ca 39%"}, {"frequency_cm-1": 233, "symmetry": "B2", "area_percent_of_strongest": 11, "kinetic_energy_and_motion": "O 49%, Ca 40%"}, {"frequency_cm-1": 266, "symmetry": "A1", "area_percent_of_strongest": 13, "kinetic_energy_and_motion": "Ca 63%, O 31%"}, {"frequency_cm-1": 454, "symmetry": "A2", "area_percent_of_strongest": 18, "kinetic_energy_and_motion": "O 89%"}, {"frequency_cm-1": 463, "symmetry": "A1", "area_percent_of_strongest": 12, "kinetic_energy_and_motion": "O 79%, Al 19%"}, {"frequency_cm-1": 508, "symmetry": "A1", "area_percent_of_strongest": 96, "kinetic_energy_and_motion": "Al 57%, O 40%"}, {"frequency_cm-1": 769, "symmetry": "A1", "area_percent_of_strongest": 100, "kinetic_energy_and_motion": "O 83%, Al 15%; stretches Al–O"}, {"frequency_cm-1": 825, "symmetry": "B1", "area_percent_of_strongest": 1, "kinetic_energy_and_motion": "O 56%, Al 44%; stretches Al–O"}], "other_lines_cm-1": [169, 180, 193, 211, 223, 227, 230, 244, 244, 260, 271, 275, 280, 309, 315, 322, 337, 342, 347, 356, 385, 395, 399, 402], "optical_modes_by_where_symmetry_allows_them": {"Raman": "12A2", "Raman and infrared": "13A1 + 12B1 + 14B2"}, "mean_electronic_permittivity": 3.21}, "ground_state": {"method": "r²SCAN", "program": "dft", "energy_above_hull_meV_per_atom": 0, "magnetic_order": "none"}, "notes_on_the_results": {"notes": ["Of the 51 lines, 10 are described in full, and 17 of the highest aren't listed at all. What is described has about 70% of the area, and takes in the 8 strongest.", "The line at 508 cm⁻¹ is 96% as strong as the strongest, so a small error could make them change places.", "Polar modes are given at their transverse frequencies, with only the Raman area that is scattered near those. Their longitudinal and oblique waves scatter at other frequencies, up to 900 cm⁻¹, and are left out of the lines, the total and the shares."]}, "run_times": {"this_property": ["r²SCAN DFPT Γ-point phonons, permittivity and Born charges with their ground state (18 atoms, 72 k-points, 288-point k-mesh for the field's response in a reduced basis): 12 min on 16 vCPUs (Intel Xeon).", "r²SCAN DFPT Raman tensors and χ⁽²⁾ with their ground state (18 atoms, 3×3×3 k-mesh, 6×6×6 k-mesh for the field's response in a reduced basis): 23 min on 16 vCPUs (AMD EPYC).", "Together these used 9.3 vCPU-hours."]}}